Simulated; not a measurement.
{"formula": "Cu2TiF8", "space_group": "C2/m", "property": "electric field gradients and quadrupole couplings", "method": {"name": "r²SCAN+U+rVV10 (U = 3 eV on Cu and 1.4 eV on Ti)", "program": "dft", "known_error": "In our tests on 74 crystals, none a known magnet or with a U, 83 quadrupole couplings lay typically 10% from the measured ones, but small ones can be far off, and in four salts with nearly degenerate d orbitals Fe's Mössbauer splittings were mostly 1.6 to 3 times too large."}, "notes": ["The gradients are for atoms at rest. Vzz is the tensor's principal value of largest size. A coupling is the size of eQVzz/h, for the isotope's tabulated quadrupole moment Q (Stone, IAEA, INDC(NDS)-0833, 2021). A site's number counts its element's sites in the structure's order.", "The gradients are those of the magnetic state, whose order, uneven filling of the orbitals or slight distortion can give a site a gradient or an asymmetry that the structure's symmetry forbids. Where it makes a site's atoms differ, the largest is given. An NQR line leaves out the hyperfine field of that order, which would split it.", "The remaining notes are on the crystal's structure and ground state.", "In our tests on five chlorides and bromides, the gap in r²SCAN with a U was up to 1.5 eV too narrow. We have tested no fluoride, whose gap may be several eV too narrow.", "r²SCAN+U+rVV10 can choose the wrong magnetic order, or give one to a crystal that really has none."], "caution": "Some of these results are doubtful; see the notes after them.", "structure": {"cell": {"a": 7.968, "b": 7.014, "c": 4.76, "beta": 103.31}, "sites": [["Cu", "4i", 0.3247, 0, 0.5327], ["Ti", "2a", 0, 0, 0], ["F", "4i", 0.1693, 0, 0.7836], ["F", "4i", 0.441, 0, 0.2384], ["F", "8j", 0.1295, 0.1781, 0.255]], "relaxed_in": "r²SCAN+U+rVV10 (U = 3 eV on Cu and 1.4 eV on Ti)", "starting_structure": "a calculated one from the Alexandria database"}, "values": {"sites": {"Cu": {"Vzz_1e21_V_per_m2": -20.3, "asymmetry": 1.0, "isotope": "63Cu", "quadrupole_coupling_size_MHz": 108, "highest_NQR_line_MHz": 62.4}, "Ti": {"Vzz_1e21_V_per_m2": -2.97, "asymmetry": 0.18, "isotope": "49Ti", "quadrupole_coupling_size_MHz": 17.8, "highest_NQR_line_MHz": 3.79}, "F1": {"Vzz_1e21_V_per_m2": 12.2, "asymmetry": 0.08}, "F2": {"Vzz_1e21_V_per_m2": -9.73, "asymmetry": 0.75}, "F3": {"Vzz_1e21_V_per_m2": 5.46, "asymmetry": 0.94}}}, "ground_state": {"method": "r²SCAN+U+rVV10", "program": "dft", "energy_above_hull_meV_per_atom": 85, "magnetic_order": "antiferromagnetic"}, "notes_on_the_results": {"notes": ["By Löwdin's projections, Cu's d orbitals hold 9.15 electrons, and dxy + dx²−y² − (dxz + dyz)/2 − dz² is −0.70, with z along the axis of Vzz. These counts move charge from anions to cations, so they compare only between sites with like neighbours, and to about 0.03 electron. A positive imbalance makes Vzz more positive, but uneven p orbitals, which aren't counted, often outweigh it.", "Where the asymmetry is near 1, Vzz's sign and axis say little.", "The remaining notes are on the crystal's structure and ground state.", "The electrons with a U may settle in several states, and this is the lowest that a search found in this cell."]}, "run_times": {"this_property": ["r²SCAN+U+rVV10 single point with electric field gradients (22 atoms, 162 k-points, spin-polarised): 43 s on 16 vCPUs (AMD EPYC).", "r²SCAN+U+rVV10 single point (22 atoms, 162 k-points, spin-polarised): 45 s on 16 vCPUs (AMD EPYC).", "Together these used 23 vCPU-minutes."]}}